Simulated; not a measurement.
{"material": "amorphous Sn₃₉Al₃₁Ga₃₀ oxide", "family": "amorphous oxide semiconductors", "design": {"base": "Sn", "second": "Ga", "second_percent": 30, "third": "Al", "third_percent": 31, "fourth": null, "fourth_percent": 0}, "nominal_atomic_percent": {"Al": 11.5, "Ga": 11.13, "O": 62.89, "Sn": 14.47}, "method": "The learned potential PET-MAD-S 1.6 cooled 6 melts of about 98 atoms (starting temperature 3300 to 3800 K) at 72 to 83 K/ps, with its pressure corrected to DFT's, to 45% of their starting temperature, and then to 300 K in a few ps. r²SCAN+rVV10 then relaxed each glass's atoms and volume at 0 K. Springs kept the hot anions from pairing. So fast a quench leaves more disorder than a real glass has, and the composition may really crystallise or unmix. VASP then calculated the cells in r²SCAN+rVV10 at one k-point, without spin. A cell counts as relaxed if no force is over 0.15 eV/Å. A learned potential proposes how the ions follow a strain or a field, and directions in which it slides are pinned. That can leave one cell's modulus a fifth too high. The moduli are Voigt's averages, an upper bound. Neighbours are counted within 1.32 times the cation's usual distance to its three nearest anions, and their means are over the cations. The mean bond length averages each kind of bond's median. The formation energy is from the elements' crystals and molecules, whose runs had their own cutoff and k-meshes, with no correction. The electrons' responses are plain r²SCAN's. The spectrum is of independent electrons on a finer mesh, with the empty bands raised by HSE06's shift. Tauc's line is fitted where α is 30,000 to 200,000 per cm, and no gap is given where it ends well below the cells' lowest transitions. The index is at 633 nm, from ε∞ in a finite field, with that spectrum's dispersion.", "check_against_measurements": {"summary": "Against measurements on dense films and bulk glasses of oxides and oxynitrides, this method's mean error, and its root-mean-square error in a change, were: density 1% low and 5% (45 cases); Young's modulus 18% low and 21% (29 cases); index 1% high and 3% (34 cases); dielectric constant κ 3% low and 37% (76 cases); Tauc gap 13% low and 23% (31 cases, and 1 with no value). Over amorphous materials of all sorts, they were 1% high and 2% for 50 bond lengths, and 1% high and 13% for 53 coordination numbers. No formation energy or thermal conductivity was compared.", "properties": {"density": {"bar": "met", "least_change_taken_as_resolved": "12%"}, "Young's modulus": {"bar": "missed, with an error in a change of 21% (23% among films), against a bar of 11% and 64% for predicting no change", "least_change_taken_as_resolved": "26%"}, "refractive index": {"bar": "missed, with an error in a change of 4.1% among films, against a bar of 3.5% and 19% for predicting no change", "least_change_taken_as_resolved": "7%"}, "dielectric constant κ": {"bar": "missed, with an error in a change of 37% (45% among films), against a bar of 15% and 90% for predicting no change", "least_change_taken_as_resolved": "57%"}, "mean bond length": {"bar": "missed, with an error in a change of 2.7% among films, against a bar of 2% and 22% for predicting no change", "least_change_taken_as_resolved": "4%"}, "mean coordination number": {"bar": "missed, with an error in a change of 13% (15% among films), against a bar of 10% and 69% for predicting no change", "least_change_taken_as_resolved": "17%"}}}, "density_g_per_cm3": {"mean": 5.352, "standard_error": 0.069, "cells": 6}, "youngs_modulus_gpa": {"mean": 136.383, "standard_error": 1.891, "cells": 6}, "refractive_index": {"mean": 1.891, "standard_error": 0.012, "cells": 4}, "static_dielectric_constant": {"mean": 11.256, "standard_error": 0.463, "cells": 4}, "mean_coordination": {"mean": 5.152, "standard_error": 0.037, "cells": 6}, "mean_bond_length_angstrom": {"mean": 1.952, "standard_error": 0.004, "cells": 6}, "formation_energy_ev_per_atom": {"mean": -2.232, "standard_error": 0.006, "cells": 6}, "reuss_lower_bound_on_youngs_modulus_gpa": 125.381, "neighbours": {"Al": {"O": {"number": 4.672, "median_distance_angstrom": 1.82}}, "Ga": {"O": {"number": 4.754, "median_distance_angstrom": 1.902}}, "O": {"Al": {"number": 0.851, "median_distance_angstrom": 1.82}, "Ga": {"number": 0.84, "median_distance_angstrom": 1.902}, "Sn": {"number": 1.348, "median_distance_angstrom": 2.066}}, "Sn": {"O": {"number": 5.835, "median_distance_angstrom": 2.066}}}, "notes_on_the_results": {"remarks": ["HSE06's highest filled and lowest empty levels at Γ, which may be a defect's, lie 3.11, 2.85, 3.49, 3.48 eV apart in the cells. It puts the six levels on each side of the gap 1.18 eV further apart, on average, than r²SCAN does.", "No Tauc gap is given, since the fitted line ends below the cells' lowest transitions.", "The cells' own indices are 1.914, 1.907, 1.878, 1.865, and those cells' mean density is 5.263 g/cm³."]}, "run_times": ["melt and quench on the learned potential PET-MAD-S 1.6 (with VASP's single points, to correct its pressure), 6 runs (97 to 100 atoms): 1,834 to 3,491 s each on 16 vCPUs (AMD EPYC, Intel Xeon).", "r²SCAN+rVV10 relaxation in VASP, 6 runs (97 to 100 atoms): 470 to 1,840 s each on 16 vCPUs (AMD EPYC, Intel Xeon).", "r²SCAN response to a field in VASP, 4 runs (97 atoms): 855 to 2,217 s each on 16 vCPUs (AMD EPYC, Intel Xeon).", "r²SCAN+rVV10 force constants in VASP, 4 runs (97 atoms): 1,038 to 1,513 s each on 16 vCPUs (AMD EPYC, Intel Xeon).", "r²SCAN+rVV10 elastic constants in VASP, 6 runs (97 to 100 atoms): 1,390 to 3,727 s each on 16 vCPUs (AMD EPYC, Intel Xeon).", "HSE06 levels in VASP, 4 runs (97 atoms): 227 to 609 s each on 16 vCPUs (AMD EPYC, Intel Xeon).", "r²SCAN optical spectrum in VASP, 4 runs (97 atoms): 968 to 2,102 s each on 16 vCPUs (AMD EPYC, Intel Xeon)."]}